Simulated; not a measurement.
{"formula": "BaTiV2O8", "space_group": "P-3m1", "property": "elastic stiffness", "method": {"name": "r²SCAN, from the stresses under strains of about 1% with the atoms relaxed, at 0 K", "program": "dft", "known_error": "In our tests of r²SCAN on semiconductors and insulators without moments, the bulk modulus was typically 6% from the measured one (167 crystals), and the shear modulus 4%, mostly too high (57)."}, "notes": ["The constants are the independent ones, in Voigt's notation, with x along a and y in the plane of a and b.", "The first three moduli are a polycrystal's, as Hill's means of Reuss's and Voigt's bounds, and they give the sound speeds and the Debye temperature. The hydrostatic bulk modulus is a single crystal's, in the limit of zero pressure. The minimum conductivity is Cahill's estimate of what vibrations alone would carry in the same solid fully disordered, at high temperature, and isn't the crystal's.", "An elastically stable crystal can still have unstable vibrations.", "The remaining notes are on the crystal's structure and ground state.", "In our tests on thirteen oxides of pentavalent V, the gap in r²SCAN was from 13% narrower than the measured one to 30% wider, and more often wider."], "values": {"bulk_modulus_GPa": 77.2, "shear_modulus_GPa": 36.6, "young_modulus_GPa": 94.7, "poisson_ratio": 0.3, "elastically_stable": true, "elastic_constants_GPa": {"C11": 157, "C12": 78.6, "C13": 39.1, "C33": 101, "C44": 33.2, "C14": 9.6}, "density_g_per_cm3": 3.69, "hydrostatic_bulk_modulus_GPa": 73.6, "bulk_modulus_bounds_GPa": [73.6, 80.9], "shear_modulus_bounds_GPa": [34.9, 38.3], "universal_anisotropy_index": 0.59, "bulk_over_shear_modulus": 2.11, "young_moduli_along_x_y_z_GPa": [107, 107, 87.7], "linear_compressibilities_along_x_y_z_per_TPa": [2.98, 2.98, 7.61], "longitudinal_sound_speed_km_per_s": 5.84, "transverse_sound_speed_km_per_s": 3.15, "mean_sound_speed_km_per_s": 3.51, "debye_temperature_K": 419, "minimum_lattice_thermal_conductivity_W_per_m_K": 1.1}, "structure": {"cell": {"a": 5.505, "c": 7.115}, "sites": [["Ba", "1a", 0, 0, 0], ["Ti", "1b", 0, 0, 0.5], ["V", "2d", "1/3", "2/3", 0.2603], ["O", "2d", "1/3", "2/3", 0.029], ["O", "6i", 0.1607, 0.8393, 0.3331]], "relaxed_in": "r²SCAN", "starting_structure": "a calculated one, made by putting other elements into a structure from the Materials Project or the Crystallography Open Database and relaxing it with the learned potential PET-OMat"}, "ground_state": {"method": "r²SCAN", "program": "dft", "energy_above_hull_meV_per_atom": 0, "magnetic_order": "none"}, "run_times": {"this_property": ["r²SCAN relaxation in a fixed cell for the elastic constants, 4 runs (12 atoms, 108 k-points): from 11 s (5 steps) to 14 s (7 steps) on 16 vCPUs (AMD EPYC), summing to 48 s.", "r²SCAN relaxation in a fixed cell for the elastic constants (12 atoms, 108 k-points, 4 steps): 13 s on 4 vCPUs (AMD EPYC).", "Together these used 14 vCPU-minutes."]}}